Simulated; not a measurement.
{"formula": "CoF2", "space_group": "P4_2/mnm", "property": "surface energy and band edges", "of": {"face": "(1 1 0)", "termination": "F, with Co2F2 at 1.30 Å beneath it as cut"}, "method": {"name": "r²SCAN+U (U = 2.3 eV on Co) on a slab, with HSE06 for the band edges that are marked so", "program": "dft", "known_error": "Magnets with a gap are untested, and on ten faces of other crystals ionisation energies were on average 0.8 eV too low in r²SCAN and 0.4 eV off in HSE06, and up to 1.7 and 1.1 too low. No slab in those tests had a U."}, "notes": ["The slab was started in the crystal's magnetic order, and no other was tried at the face.", "The band edges are the crystal's own, and leave out the face's states in the gap.", "The moments are sizes, for each element's outermost atoms, however deep those lie. Each is within a sphere whose radius is about 0.4 of its atom's shortest bond, so a change in that bond at the face changes the value by that alone.", "The cut breaks 9.5 Co–F (2.02 Å) bonds per nm², for the two new faces together.", "The slab is bare and stoichiometric. A learned potential (PET-OMat) chose its cut and starting positions, from which r²SCAN+U relaxed it, with its middle held. A reconstruction may have been missed.", "The remaining notes are on the crystal's structure and ground state.", "In our tests on five chlorides and bromides, the gap in r²SCAN with a U was up to 1.5 eV too narrow. We have tested no fluoride, whose gap may be several eV too narrow.", "r²SCAN+U can choose the wrong magnetic order, or give one to a crystal that really has none."], "caution": "Some of these results are doubtful; see the notes after them.", "values": {"surface_energy_J_per_m2": 0.69, "ionisation_energy_eV": 7.56, "electron_affinity_eV": 3.73, "ionisation_energy_hse06_eV": 8.09, "electron_affinity_hse06_eV": 3.07, "gap_at_face_eV": 2.78, "filled_surface_states_above_valence_top_eV": 0.56, "empty_surface_states_below_conduction_bottom_eV": 0.48, "tensile_surface_stress_averaged_over_directions_N_per_m": 0.8, "outer_atoms_move_out_from_slab_middle_A": {"F": -0.04}, "moment_within_spheres_of_topmost_atoms_μB": {"Co": 2.6}, "their_moment_within_spheres_in_the_crystal_μB": {"Co": 2.64}}, "structure": {"cell": {"a": 4.69, "c": 3.189}, "sites": [["Co", "2a", 0, 0, 0], ["F", "4f", 0.3043, 0.3043, 0]], "relaxed_in": "r²SCAN+U (U = 2.3 eV on Co)", "starting_structure": "a measured one from the Crystallography Open Database", "slab": {"atoms": 36, "thickness_A": 19.9, "surface_cell": {"a": 3.19, "b": 6.63, "gamma": 90.0}}}, "ground_state": {"method": "r²SCAN+U", "program": "dft", "energy_above_hull_meV_per_atom": 0, "magnetic_order": "antiferromagnetic"}, "notes_on_the_results": {"notes": ["In HSE06 the crystal and the slab may have their open shells in different states, so its band edges are less sure.", "In the slab's middle, the orbitals that have a U started from the crystal's own filling. Near its faces they went on from a thinner slab's, which had started from that too. The free atoms were slightly shaken. Some or all of the outer Co ions ended in another filling than the crystal's. The outer ions' other fillings weren't searched, and one may lie lower."]}, "run_times": {"this_property": ["The learned potential PET-OMat, first guess at the structure, which DFT may not use (6 atoms): 11 s on 4 vCPUs (AMD EPYC).", "The learned potential PET-OMat, screening and relaxations of candidate slabs, 3 runs (at most 96 atoms): from 31 s (1 face) to 2.7 min (13 faces) on 16 vCPUs, summing to 4.1 min.", "r²SCAN+U relaxation in a fixed cell, 9 runs (spin-polarised): from 17 s (6 atoms, 200 k-points, 5 steps) to 4.5 min (36 atoms, 18 k-points, cell with vacuum, 8 steps) on 16 vCPUs (AMD EPYC), summing to 13 min.", "r²SCAN+U single point, 6 runs (spin-polarised): from 7 s (6 atoms, 224 k-points) to 30 s (24 atoms, 9 k-points, cell with vacuum) on 4 vCPUs (AMD EPYC), summing to 1.7 min.", "r²SCAN+U single point, 6 runs (spin-polarised, cell with vacuum): from 19 s (18 atoms, 35 k-points) to 60 s (36 atoms, 28 k-points) on 16 vCPUs (AMD EPYC), summing to 3.9 min.", "r²SCAN+U single point with band energies, 3 runs (spin-polarised, cell with vacuum): from 1.7 min (30 atoms, 35 k-points, bands at 53 k-points) to 2.0 min (36 atoms, 20 k-points, bands at 38 k-points) on 16 vCPUs (AMD EPYC), summing to 5.6 min.", "r²SCAN+U single point with band energies, 2 runs (6 atoms, bands at 1 k-point, spin-polarised): 7 s (64 k-points) and 8 s (175 k-points) on 4 vCPUs (Intel Xeon).", "HSE06 single point with band energies (6 atoms, 64 k-points, bands at 4 k-points, spin-polarised): 9 s on 16 vCPUs (AMD EPYC).", "HSE06 single point, 3 runs (spin-polarised, cell with vacuum): from 10 min (18 atoms, 12 k-points) to 55 min (24 atoms, 8 k-points) on 16 vCPUs (AMD EPYC), summing to 98 min.", "Together these used 33 vCPU-hours.", "These runs were for 3 cuts of its faces together."]}}